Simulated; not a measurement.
{"formula": "Lu2MnS4", "space_group": "Fd-3m", "property": "phonon spectrum", "method": {"name": "harmonic phonons by finite displacements in r²SCAN", "program": "The DFT code for the forces and phonopy 4.13 for the interpolation, with our own scripts for the force constants and sums", "known_error": "In our tests of r²SCAN on magnetic insulators, mostly with a U, the highest optical frequency at Γ, without any longitudinal shift, was typically 1% from the measured one and at worst 35% (17 crystals), and the entropy, which lacks the spins' part, up to 22% too low (4)."}, "notes": ["The force constants are from frozen waves at 5 distinct wavevectors, on a superlattice that is at least 15 Å across.", "Its magnetic state has less symmetry than its space group, as has any distortion that comes with it, which can split modes, and where it makes two kinds of one named point, the softer is listed.", "The LO–TO splitting is from Born charges and ε∞ found by perturbation theory with PBEsol+U, on the crystal as relaxed in PBEsol+U, with a U of 3.9 eV on Mn, so the longitudinal modes and the highest frequency are less sure than the rest.", "The sums over the modes are given whether or not the crystal survives to each temperature, and leave out anharmonicity, thermal expansion and the spins' part.", "An instability between the calculated wavevectors could be missed, as could a weak one to a uniform strain.", "The Debye temperature is that of a Debye spectrum with the same mean frequency, and can lie far from the usual one, which rests on the sound waves.", "The dispersion's lines are in the reciprocal axes of the conventional cell, and run from Γ up to the wave that doubles the primitive cell. A point with * is interpolated, which is least sure for the lowest branches, and can make a real mode imaginary. At ζ = 0 the longitudinal modes have their shift for that direction. The moments make some equivalent directions unlike. Each line is only one of those, and its indices don't say which.", "The remaining notes are on the crystal's structure and ground state.", "r²SCAN can choose the wrong magnetic order, or give one to a crystal that really has none."], "caution": "The crystal's structure or ground state is in some doubt; see the notes after the results.", "structure": {"origin_choice": 2, "cell": {"a": 10.899}, "sites": [["Lu", "16c", 0, 0, 0], ["Mn", "8b", 0.375, 0.375, 0.375], ["S", "32e", 0.2453, 0.2453, 0.2453]], "relaxed_in": "r²SCAN", "starting_structure": "a measured one from the Crystallography Open Database"}, "values": {"has_imaginary_modes": false, "highest_frequency_cm-1": 345, "optical_frequencies_at_gamma_cm-1": [51, 52, 52, 86, 86, 90, 90, 90, 138, 139, 139, 164, 179, 179, 179, 190, 190, 190, 210, 210, 210, 211, 211, 211, 214, 214, 249, 249, 260, 260, 260, 283, 283, 283, 303, 303, 303, 322, 343], "frequencies_at_zone_boundary_cm-1": {"L": [41, 41, 48, 62, 62, 76, 76, 93, 93, 95, 107, 113, 148, 150, 150, 162, 162, 171, 194, 194, 204, 209, 209, 217, 222, 222, 224, 224, 242, 242, 253, 262, 262, 263, 286, 286, 296, 296, 316, 316, 334, 345], "X": [48, 49, 61, 62, 73, 73, 87, 87, 90, 90, 119, 119, 140, 140, 154, 154, 162, 163, 197, 198, 210, 210, 220, 220, 220, 220, 230, 230, 235, 235, 259, 259, 267, 267, 288, 288, 289, 290, 318, 319, 335, 335]}, "dispersion_cm-1": {"(ζ, 0, 0)": {"ζ = 0": [0, 0, 0, 51, 52, 52, 86, 86, 90, 90, 90, 138, 139, 139, 164, 179, 179, 179, 190, 190, 210, 210, 210, 211, 211, 211, 214, 214, 236, 249, 249, 260, 260, 260, 283, 283, 303, 303, 303, 322, 330, 343], "ζ = 1/2*": [37, 37, 54, 54, 60, 62, 81, 82, 92, 92, 99, 134, 137, 137, 163, 166, 172, 172, 195, 195, 209, 211, 212, 212, 217, 217, 219, 222, 241, 245, 246, 262, 262, 262, 285, 285, 299, 299, 310, 323, 327, 344], "ζ = 1": [48, 49, 61, 62, 73, 73, 87, 87, 90, 90, 119, 119, 140, 140, 154, 154, 162, 163, 197, 198, 210, 210, 220, 220, 220, 220, 230, 230, 235, 235, 259, 259, 267, 267, 288, 288, 289, 290, 318, 319, 335, 335]}, "(ζ, ζ, 0)": {"ζ = 0": [0, 0, 0, 51, 52, 52, 86, 86, 90, 90, 90, 138, 139, 139, 164, 179, 179, 179, 190, 190, 210, 210, 210, 211, 211, 211, 214, 214, 236, 249, 249, 260, 260, 260, 283, 283, 303, 303, 303, 322, 330, 343], "ζ = 1/2*": [39, 53, 56, 56, 61, 76, 77, 88, 92, 96, 101, 117, 145, 152, 154, 159, 161, 171, 194, 204, 206, 209, 212, 212, 217, 219, 225, 225, 241, 241, 253, 260, 263, 267, 285, 287, 293, 297, 313, 325, 328, 342], "ζ = 1": [48, 49, 61, 62, 73, 73, 87, 87, 90, 90, 119, 119, 140, 140, 154, 154, 162, 163, 197, 198, 210, 210, 220, 220, 220, 220, 230, 230, 235, 235, 259, 259, 267, 267, 288, 288, 289, 290, 318, 319, 335, 335]}, "(ζ, ζ, ζ)": {"ζ = 0": [0, 0, 0, 51, 52, 52, 86, 86, 90, 90, 90, 138, 139, 139, 164, 179, 179, 179, 190, 190, 210, 210, 210, 211, 211, 211, 214, 214, 236, 249, 249, 260, 260, 260, 283, 283, 303, 303, 303, 322, 330, 343], "ζ = 1/4*": [28, 28, 50, 57, 57, 60, 81, 81, 91, 92, 98, 128, 142, 142, 160, 173, 173, 173, 192, 192, 206, 209, 209, 215, 216, 216, 219, 219, 244, 245, 245, 261, 261, 261, 284, 284, 300, 301, 308, 321, 331, 344], "ζ = 1/2": [41, 41, 48, 62, 62, 76, 76, 93, 93, 95, 107, 113, 148, 150, 150, 162, 162, 171, 194, 194, 204, 209, 209, 217, 222, 222, 224, 224, 242, 242, 253, 262, 262, 263, 286, 286, 296, 296, 316, 316, 334, 345]}}, "density_of_states": {"bin_width_cm-1": 20, "percent_of_modes": [0, 1, 7, 8, 7, 4, 1, 8, 6, 4, 16, 7, 5, 7, 9, 3, 5, 2]}, "mean_frequency_cm-1": 190, "mean_frequency_by_element_cm-1": {"Lu": 104, "Mn": 156, "S": 241}, "debye_temperature_of_the_mean_frequency_K": 364, "widest_gap_cm-1": 12, "branch_groups": [{"branches": 18, "range_cm-1": [0, 180], "kinetic_energy_percent": {"Lu": 59, "Mn": 29, "S": 11}}, {"branches": 16, "range_cm-1": [190, 271], "kinetic_energy_percent": {"S": 92}}, {"branches": 8, "range_cm-1": [283, 345], "kinetic_energy_percent": {"S": 90}}], "zero_point_energy_meV_per_atom": 35.3, "vibrational_free_energy_meV_per_atom": {"50 K": 35, "100 K": 31, "200 K": 13, "298 K": -15, "600 K": -143, "1000 K": -372}, "vibrational_entropy_J_per_K_mol_atoms": {"50 K": 3.6, "100 K": 10.5, "200 K": 22.9, "298 K": 31.8, "600 K": 48.4, "1000 K": 61.0}, "isochoric_heat_capacity_J_per_K_mol_atoms": {"50 K": 6.3, "100 K": 14.1, "200 K": 21.0, "298 K": 23.0, "600 K": 24.4, "1000 K": 24.8}, "isochoric_specific_heat_at_298_K_J_per_g_K": 0.302, "mean_on_site_force_constant_N_per_m": {"Lu": 147, "Mn": 91, "S": 117}, "rms_displacement_along_one_axis_at_298_K_Å": {"Lu": 0.092, "Mn": 0.099, "S": 0.093}, "rms_displacement_along_one_axis_at_0_K_Å": {"Lu": 0.035, "Mn": 0.048, "S": 0.051}}, "ground_state": {"method": "r²SCAN", "program": "dft", "energy_above_hull_meV_per_atom": 0, "magnetic_order": "antiferromagnetic"}, "notes_on_the_results": {"notes": ["The optical frequencies at Γ are without the shift of the longitudinal modes, which takes none above the highest.", "The zone's boundary is listed only where a wave doubles the cell. The softest mode there has 76% of its kinetic energy on Lu and 20% on S, and moves the atoms mostly across the wavevector.", "The forces are those of its calculated antiferromagnetic order at 0 K.", "The remaining notes are on the crystal's structure and ground state.", "Without a U, the gap in r²SCAN of a compound with moments on an open d shell can be several times too narrow."]}, "run_times": {"this_property": ["r²SCAN single point, 65 runs (spin-polarised): from 23 s (28 atoms, 32 k-points) to 99 s (56 atoms, 16 k-points) on 16 vCPUs (AMD EPYC), summing to 57 min.", "PBEsol+U single point (28 atoms, 3×3×3 k-mesh, spin-polarised): 25 s on 4 vCPUs (AMD EPYC).", "PBEsol+U single point (28 atoms, 64 k-points, spin-polarised): 18 s on 16 vCPUs (AMD EPYC).", "PBEsol+U relaxation (28 atoms, 3×3×3 k-mesh, spin-polarised, 5 steps): 19 s on 16 vCPUs (AMD EPYC).", "PBEsol+U single point with band energies, 2 runs (28 atoms, 64 k-points, spin-polarised): 20 s (bands at 4 k-points) and 41 s (bands at 42 k-points) on 16 vCPUs (AMD EPYC).", "PBEsol+U DFPT permittivity and Born charges with their ground state (28 atoms, 36 k-points, further k-points of its own for the field's response, spin-polarised): 2.8 min on 16 vCPUs (AMD EPYC).", "phonopy, phonon spectrum and thermal properties from given force constants (14 atoms): 4 s on 4 vCPUs (AMD EPYC).", "phonopy, phonon density of states from given force constants (14 atoms): 3 s on 4 vCPUs (AMD EPYC).", "phonopy, phonon dispersion from given force constants (14 atoms): 2 s on 4 vCPUs (AMD EPYC).", "Together these used 16 vCPU-hours."]}}